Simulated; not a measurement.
{"formula": "CeFeGe3", "space_group": "I4mm", "property": "Raman spectrum", "method": {"name": "harmonic modes at Γ, from force constants by displacements in r²SCAN", "program": "The DFT code, with our own scripts for the modes and their symmetries", "known_error": "In our tests on 8 metals, half of 23 measured Raman lines were met within 2.1%, but three were 13 to 15% off."}, "notes": ["Only a few kinds of bond are examined in naming a mode's motion, so it may also stretch others.", "The lines' areas aren't calculated.", "Scattering by magnons is left out.", "The k-points can move a metal's low modes far: in our tests a denser mesh raised one by half in one metal, and made a large imaginary one real in another.", "The remaining notes are on the crystal's structure and ground state.", "r²SCAN leaves the 4f electron of trivalent Ce at the Fermi level, which can make an insulator a metal. A partly filled 4f shell has several states in r²SCAN, and a calculation can end in one that is up to 0.1 eV per atom above the lowest. r²SCAN puts the magnetic metals Cr, Fe and Co too low in energy beside many of their compounds, so one that has been made can seem unstable, most of all where that element is among its competing phases.", "r²SCAN can give a metal moments that are too large, or that the real one lacks, and can choose the wrong order."], "caution": "Some of these results are doubtful; see the notes after them.", "values": {"lines_allowed_by_symmetry": 8, "strongest_line_cm-1": null, "strongest_line_percent_of_area": null, "strongest_line_efficiency_1e-9_per_cm_per_sr": null, "total_efficiency_1e-9_per_cm_per_sr": null, "lines": [{"frequency_cm-1": 98, "symmetry": "E", "kinetic_energy_and_motion": "Ge 57%, Ce 38%"}, {"frequency_cm-1": 117, "symmetry": "A1", "kinetic_energy_and_motion": "Ce 59%, Ge 29%"}, {"frequency_cm-1": 135, "symmetry": "E", "kinetic_energy_and_motion": "Ge 68%, Fe 28%"}, {"frequency_cm-1": 139, "symmetry": "B1", "kinetic_energy_and_motion": "Ge 100%"}, {"frequency_cm-1": 162, "symmetry": "E", "kinetic_energy_and_motion": "Ge 76%, Ce 24%"}, {"frequency_cm-1": 185, "symmetry": "A1", "kinetic_energy_and_motion": "Ge 90%"}, {"frequency_cm-1": 300, "symmetry": "A1", "kinetic_energy_and_motion": "Fe 72%, Ge 28%; stretches Fe–Ge"}, {"frequency_cm-1": 306, "symmetry": "E", "kinetic_energy_and_motion": "Fe 54%, Ge 46%; stretches Fe–Ge"}], "optical_modes_by_where_symmetry_allows_them": {"Raman": "B1", "Raman and infrared": "3A1 + 4E"}}, "structure": {"cell": {"a": 4.32, "c": 9.945}, "sites": [["Ce", "2a", 0, 0, 0], ["Fe", "2a", 0, 0, 0.3273], ["Ge", "2a", 0, 0, 0.5559], ["Ge", "4b", 0, 0.5, 0.2372]], "relaxed_in": "r²SCAN", "starting_structure": "a calculated one from the Materials Project"}, "ground_state": {"method": "r²SCAN", "program": "dft", "energy_above_hull_meV_per_atom": 18, "magnetic_order": "ferrimagnetic"}, "notes_on_the_results": {"notes": ["In r²SCAN the crystal has no gap, so any laser would be in resonance.", "A separate calculation of its harmonic spectrum, by frozen waves, found no imaginary mode at its own wavevectors."]}, "run_times": {"this_property": ["r²SCAN finite-difference Γ-point phonons with their ground state (5 atoms, 972 k-points, spin-polarised): 7.2 min on 16 vCPUs (Intel Xeon)."]}}